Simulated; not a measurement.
{"formula": "Sr2HoCu2GaO7", "space_group": "Ima2", "property": "effective masses", "method": {"name": "r²SCAN without spin–orbit coupling or phonons, as the bare bands' conductivity masses, averaged over each edge's carriers at 300 K", "program": "Our DFT code and BoltzTraP2 26.3.1", "known_error": "We have no test on magnets, whose masses depend strongly on the functional."}, "notes": ["A carrier's mass is the harmonic mean over directions.", "The distance to the next band is the least at one k-point, among the states within 0.1 eV of the edge.", "Real 4f levels, which are left out, can lie within the gap, and then take the place of a band edge.", "The moments are held in their order, which a real crystal may have lost at 300 K. Another order, even of nearly the same energy, can halve or double a heavy mass.", "Values are capped at 50 mₑ. A heavier mass is only rough, and the interpolation's noise can make it far too light.", "Coordinates of k are in the reciprocal axes of the conventional cell.", "The remaining notes are on the crystal's structure and ground state.", "Ho is calculated as trivalent, with its 4f electrons held in the core, so their moment and levels are left out. Its PAW file is pslibrary's, regenerated with an added f projector that was set by agreement with VASP.", "r²SCAN can choose the wrong magnetic order, or give one to a crystal that really has none."], "caution": "Some of these results are doubtful; see the notes after them.", "structure": {"cell": {"a": 22.885, "b": 5.448, "c": 5.358}, "sites": [["Sr", "8c", 0.1506, 0.0148, 0], ["Ho", "4a", 0, 0, 0.0023], ["Cu", "8c", 0.0703, 0.5007, 0.003], ["Ga", "4b", 0.25, 0.5699, 0.9594], ["O", "4b", 0.25, 0.6156, 0.6082], ["O", "8c", 0.0613, 0.2442, 0.2474], ["O", "8c", 0.0635, 0.7553, 0.7585], ["O", "8c", 0.1758, 0.0405, 0.5235]], "relaxed_in": "r²SCAN", "starting_structure": "a calculated one from the Materials Project"}, "values": {"electron_mass_mₑ": 1.1, "electron_masses_by_direction_mₑ": {"along c": 0.71, "along b": 0.71, "along a": 44}, "electron_density_of_states_mass_mₑ": 2.1, "effective_density_of_conduction_states_at_300_K_per_cm3": 7.7e+19, "conduction_bottom_at": "zone-boundary point k = (0, 0.5, 0.5)", "distance_to_the_next_conduction_band_of_its_spin_eV": 0.0, "hole_mass_mₑ": 0.58, "hole_masses_by_direction_mₑ": {"along b": 0.32, "along c": 0.49, "along a": "over 50"}, "hole_density_of_states_mass_mₑ": 2.3, "effective_density_of_valence_states_at_300_K_per_cm3": 8.7e+19, "valence_top_at": "zone-boundary point k = (0.5, 0.5, 0)", "distance_to_the_next_valence_band_of_its_spin_eV": 0.0}, "ground_state": {"method": "r²SCAN", "program": "our DFT code", "energy_above_hull_meV_per_atom": 0, "magnetic_order_without_4f_moments": "antiferromagnetic"}, "notes_on_the_results": {"notes": ["Holes, whose edge lies at the zone-boundary point k = (0.5, 0.5, 0): 0.32 mₑ along b, 0.49 along c and over 750 along a, with a harmonic mean of 0.58. Their density-of-states mass, with all bands and valleys, is 2.29 mₑ. At the edge's own wavevector, the next band of its spin lies 0.02 eV lower. Among the states within 0.1 eV of the edge, that vertical distance falls to zero.", "The gap of these bands, 0.48 eV, is well under HSE06's, 2.80, but HSE06 can overstate the gaps of such compounds, so either may be the nearer.", "The remaining notes are on the crystal's structure and ground state.", "Without a U, the gap in r²SCAN of a compound with moments on an open d shell can be several times too narrow."]}, "run_times": {"this_property": ["Our DFT code, r²SCAN single point with band energies, 7 runs (26 atoms, 147 k-points, spin-polarised): from 89 s (bands at 62 k-points) to 4.2 min (bands at 320 k-points) on 16 vCPUs (AMD EPYC), summing to 20 min.", "BoltzTraP2, band interpolation and Boltzmann transport (26 atoms, 8 bands, 840 irreducible k-points): 28 s on 4 vCPUs (AMD EPYC).", "Together these used 5.4 vCPU-hours."]}}